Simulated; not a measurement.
{"formula": "MnCu5", "space_group": "Cmmm", "property": "orbital make-up of the electronic states", "method": {"name": "r²SCAN, with Löwdin's projections of the states", "program": "our DFT code", "known_error": "In our tests on 61 crystals, our DFT code and VASP agreed within 0.05 eV on a centre and 1 point on a share nine times in ten, but another choice of orbitals often changes a share by 10 to 60% of itself, and typically moves a centre by 0.1 eV, or by 0.3 for an early metal's d and 0.7 for a metal's p."}, "notes": ["Our DFT code projects the states on free atoms' orbitals, made orthogonal by Löwdin's method, and our own script averages over energy, so counts and shares are approximate.", "A shell's centre is the mean energy of the middle 80% of its filled states, over all its element's atoms, and its marks are the means around their 10% and 90% points. Its count includes its share of the bonds, so a formally empty shell has one too.", "Energies are from the Fermi level, and states are counted down to −12 eV. A shell may have gaps between its marks, so its centre is a mean and needn't be a level. Weight in a distant band can pull a mark far out, and the centre too.", "Densities of states are of both spins, and are converged to about 5%, except beside narrow peaks and in dips. Those at the Fermi level are averaged over about 0.1 eV, so beside a steep edge they take in its tail.", "The remaining notes are on the crystal's structure and ground state.", "A non-collinear magnetic order, of which none was calculated, may be lower.", "r²SCAN can give a metal moments that are too large, or that the real one lacks, and can choose the wrong order."], "caution": "Some of these results are doubtful; see the notes after them.", "structure": {"cell": {"a": 3.653, "b": 10.893, "c": 3.624}, "sites": [["Mn", "2a", 0, 0, 0], ["Cu", "2c", 0.5, 0, 0.5], ["Cu", "4i", 0, 0.3315, 0], ["Cu", "4j", 0, 0.1695, 0.5]], "relaxed_in": "r²SCAN", "starting_structure": "a calculated one from the Alexandria database"}, "values": {"filled_shells": {"Mn 3d": {"electrons_per_atom": 5.6, "centre_eV": -3.38, "lower_mark_eV": -5.2, "upper_mark_eV": -1.6}, "Cu 3d": {"electrons_per_atom": 9.8, "centre_eV": -3.19, "lower_mark_eV": -4.7, "upper_mark_eV": -2.0}}, "states_at_the_fermi_level_per_eV_per_atom": 0.34, "mean_states_per_eV_per_atom_in_ranges_from_the_fermi_level": {"−1.5 to 0 eV": 0.35, "−0.3 to 0 eV": 0.35, "0 to 0.3 eV": 0.35, "0 to 1.5 eV": 0.45}, "shares_at_the_fermi_level_percent": {"Cu 3d": 24, "Mn 3d": 19, "the rest": 57}, "states_at_the_fermi_level_per_eV_per_atom_of_its_element": {"Mn 3d": 0.39, "Cu 3d": 0.097}}, "ground_state": {"method": "r²SCAN", "program": "our DFT code", "energy_above_hull_meV_per_atom": 25, "magnetic_order": "ferromagnetic"}, "notes_on_the_results": {"notes": ["Within 1.5 eV of the Fermi level the density of states, per eV and atom and averaged over about 0.1 eV, is highest (0.61) at +1.25 eV. Within 1.5 eV of the Fermi level it is lowest (0.31) at −0.70 eV.", "The rest of the states lies in shells that aren't named, such as most elements' outer s, or in no orbital, as between the atoms. At the Fermi level it is so large that the named shells are a poor description. Most metals' empty p shells aren't projected on, so their neighbours' counts and shares take in part of that weight."]}, "run_times": {"this_property": ["Our DFT code, r²SCAN single point with density of states, 2 runs (6 atoms, 6,498-point k-mesh for the density of states, spin-polarised): 39 s (10×10×10 k-mesh) and 2.8 min (3,840 k-points) on 16 vCPUs."]}}